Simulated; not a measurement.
{"fragment": "CH3C(C)N", "formula": "C3H3N", "face": "NiAl(110)", "about": "Part of a network of reactions for the thermal atomic layer deposition of NiAl on itself. The slab was cut from the crystal at rev-vdW-DF2's lattice (a = 2.881 Å), and is 6.2 Å thick, with its lowest 50% of atoms held and Al and Ni outermost. In rev-vdW-DF2 it had the lowest surface energy of 8 endings of 5 low-index faces that aren't polar, each in its smallest cell, at chemical potentials midway between those of the film's equilibria with its two neighbouring solids. In rev-vdW-DF2's tests of this slab with Cl, CO and an adatom, a finer k-mesh than the energies' moved an energy of adsorption by up to 0.02 eV (1.2%), a wider cell (where the site was the same) by 0.01 eV (1.1%), and more held layers by 0.04 eV (2.9%), where the percentages are of those energies' mean size.", "method": "Plane-wave PAW DFT. rev-vdW-DF2 made the structures and vibrations, from starts that learned potentials proposed, and r²SCAN+rVV10, optB88-vdW and RPBE are single points on those structures. optB88-vdW is close kin to rev-vdW-DF2, so their agreement shows little, and RPBE has no dispersion, so it binds large fragments too weakly. A star marks what is adsorbed. Each fragment is alone in its cell on a clean face, where a film that grows is crowded and rough. Energies are electronic, with no zero-point energy unless they say so. The slab is Al32Ni32, with its lowest 32 atoms held, in a cell of 0.94 nm² by 22.5 Å, with a dipole correction. Its k-mesh is 2×2 shifted for structures and 3×3 for energies, which are extrapolated from a Gaussian smearing of 0.2 eV. Each energy had a search for lower electronic states. rev-vdW-DF2's also tested for a magnet, and the other methods have spin only where it found one. Free molecules and solids were relaxed in rev-vdW-DF2 too, in cells and meshes of their own, and each method has one cutoff for them and the slab. Atoms count as bonded within 1.22 times the sum of their covalent radii plus 0.1 Å, and hollows of different stacking aren't told apart. Wavenumbers are with the slab held still, so by the reduced mass the stretch of a bond to one of its atoms is too low, by up to about half where that atom is much the lighter.", "search": "The learned potential PET-MAD relaxed 112 starts, which were made by docking it at random sites. It then tried 64 changes to the lowest. Another learned potential relaxed 144 more starts. DFT relaxed 2 of the proposed structures.", "known_errors": ["Against 9 binding energies of H, O and small molecules on Ru, Rh and Ir, derived from measurements, the mean absolute error was 0.33 eV (29% of the mean size) in rev-vdW-DF2, 0.49 (43%) in r²SCAN+rVV10, 0.33 (29%) in optB88-vdW and 0.29 (25%) in RPBE. In rev-vdW-DF2, all of them were too strong. RPBE's error is mostly that of NH₃ and two alkanes, which it binds too weakly or not at all. In rev-vdW-DF2, 7 differences between them of over 0.2 eV (0.61 on average) were 25% off, and 100% had the right sign. So rev-vdW-DF2 missed our pass mark (0.2 eV and 25%, with differences under 50% off and 85% right in sign). Trends between faces are barely tested. No measured case had a halogen, a precursor or a large ligand, or was on Mo or a compound.", "A random 75 early fragments were searched again, about three times as hard and from another seed. In rev-vdW-DF2 that found a state over 0.1 eV lower (3% of a mean formation energy) in 6 of them, by at most 0.8 eV. The larger ones among them had had about 50 to 65 starts on PET-MAD, where later ones have 112."], "first_starts_that_became_something_else_on_PET-MAD": {"cyclo[C(CH3)CN]*": 8}, "formation_energy_eV": {"reaction": "3 CH4(g) + NH3(g) → CH3C(C)N* + 6 H2(g)", "rev-vdW-DF2": 3.91, "r²SCAN+rVV10": 4.29, "optB88-vdW": 3.83, "RPBE": 5.3, "range": "1.47 eV, 34% of their mean size (0.46 eV without RPBE)", "signs": "agree"}, "in_rev-vdW-DF2": {"bonded": "C to 1 Al and 2 Ni; C to 1 Ni; N to 2 Al and 1 Ni", "bonds_to_the_slab_Å": {"C1–Ni(s)": [1.91, 2.09], "C1–Al(s)": [1.97], "C2–Ni(s)": [2.04], "N7–Al(s)": [1.93, 1.95], "N7–Ni(s)": [2.03]}, "own_bonds_Å": {"C1–C2": 1.42, "C2–C3": 1.5, "C3–H4": 1.1, "C3–H5": 1.1, "C3–H6": 1.1, "C2–N7": 1.39}, "bader_charge_e": -2.14, "bader_charges_e": {"C1": -0.97, "C2": 0.33, "C3": 0.03, "H4": 0.02, "H5": 0.03, "H6": 0.03, "N7": -1.61}, "work_function_eV": {"clean": 4.89, "with_it": 4.42}, "d_band_centre_of_the_bonded_atoms_when_clean_eV": -1.53, "largest_move_of_a_slab_atom_Å": 0.22, "wavenumbers_cm-1": "119 167 177 304 338 377 428 520 540 622 885 969 999 1180 1311 1346 1419 1423 2934 2993 3032", "poses_and_their_eV_above_it_on_the_structures_mesh": [["C to 1 Al and 2 Ni; C to 1 Ni; N to 2 Al and 1 Ni", 0.0], ["C to 2 Al and 1 Ni; C to 1 Ni; N to 1 Al and 2 Ni", 0.45]], "structure_Å": "C1 0.00 0.00 1.06; C2 -1.15 -0.46 1.77; C3 -1.14 -1.30 3.00; H4 -0.17 -1.79 3.15; H5 -1.94 -2.06 2.97; H6 -1.34 -0.65 3.87; N7 -2.35 -0.08 1.18; Al(s) 1.40 -1.03 0.12; Ni(s) -1.26 -1.14 -0.16; Ni(s) 0.43 1.50 -0.04; Al(s) -3.77 -0.93 0.15; Al(s) -2.12 1.46 0.03"}, "run_times": ["a search for a fragment's poses with the learned potential PET-MAD (71 atoms): 470 s on 16 vCPUs (AMD EPYC).", "relaxations with a learned potential, and not DFT (71 atoms): 15 s on one shared H100.", "rev-vdW-DF2 relaxation of a slab, 3 runs (64 to 71 atoms): 23 to 110 s each on 16 vCPUs (AMD EPYC).", "rev-vdW-DF2 single point on a slab, with a search for lower electronic states, 3 runs (64 to 71 atoms): 11 to 183 s each on 16 vCPUs (AMD EPYC).", "r²SCAN+rVV10 single point on a slab, with a search for lower electronic states, 2 runs (64 to 71 atoms): 71 to 109 s each on 16 vCPUs (AMD EPYC).", "optB88-vdW single point on a slab, with a search for lower electronic states, 2 runs (64 to 71 atoms): 18 to 43 s each on 16 vCPUs (AMD EPYC).", "RPBE single point on a slab, with a search for lower electronic states, 2 runs (64 to 71 atoms): 17 to 36 s each on 16 vCPUs (AMD EPYC).", "rev-vdW-DF2 force constants of an adsorbate by finite differences in the DFT code, 2 runs (71 atoms): 247 to 284 s each on 16 vCPUs (AMD EPYC)."]}